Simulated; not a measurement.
{"formula": "EuBi3V4O16", "space_group": "P-4m2", "property": "orbital make-up of the electronic states", "method": {"name": "r²SCAN, with Löwdin's projections of the states", "program": "our DFT code", "known_error": "In our tests on 61 crystals, our DFT code and VASP agreed within 0.05 eV on a centre and 1 point on a share nine times in ten, but another choice of orbitals often changes a share by 10 to 60% of itself, and typically moves a centre by 0.1 eV, or by 0.3 for an early metal's d and 0.7 for a metal's p."}, "notes": ["Our DFT code projects the states on free atoms' orbitals, made orthogonal by Löwdin's method, and our own script averages over energy, so counts and shares are approximate.", "A shell's centre is the mean energy of the middle 80% of its filled states, over all its element's atoms, and its marks are the means around their 10% and 90% points. Its count includes its share of the bonds, so a formally empty shell has one too.", "What a shell has below the lowest energy that is counted, as in the 2s bands of N, O and F, is left out, so its count can be short.", "Energies are from the valence-band top, and states are counted down to −12 eV, or −17 for Bi 6s. A shell may have gaps between its marks, so its centre is a mean and needn't be a level. Weight in a distant band can pull a mark far out, and the centre too.", "The shares of the highest filled and the lowest empty state are means over any states that are degenerate with them. Those within 0.3 eV can differ, since a flatter band nearby can outweigh that state.", "The rest of the states lies in shells that aren't named, such as most elements' outer s, or in no orbital, as between the atoms. Most metals' empty p shells aren't projected on, so their neighbours' counts and shares take in part of that weight.", "The d shell of Eu is wide enough to take in part of the neighbours' states, so its weight in the filled states can be too high.", "These states are calculated without spin–orbit coupling, which would split Bi 6p and Eu 4f, and could mix or swap the make-up of the band edges.", "The remaining notes are on the crystal's structure and ground state.", "r²SCAN puts Eu's filled 4f levels too high, which narrows the gap of a compound of divalent Eu or closes it, and its volume can be 5% too small. It also binds trivalent Eu too weakly, by about 0.6 eV for each Eu atom beyond its usual error, in our test against measurement.", "The ground state's two gaps alone don't show whether spin–orbit coupling has inverted the bands.", "Beside the open 4f shell of trivalent Ce, Eu or Yb, the gap in r²SCAN usually opens at the 4f levels, and was 4 to 8 times too narrow in our tests on five oxides.", "r²SCAN can choose the wrong magnetic order, or give one to a crystal that really has none."], "caution": "The crystal's structure or ground state is in some doubt; see the notes after the results.", "structure": {"cell": {"a": 7.287, "c": 6.426}, "sites": [["Eu", "1a", 0, 0, 0], ["Bi", "1c", 0.5, 0.5, 0.5], ["Bi", "2g", 0, 0.5, 0.2526], ["V", "1b", 0.5, 0.5, 0], ["V", "1d", 0, 0, 0.5], ["V", "2g", 0, 0.5, 0.7544], ["O", "4j", 0.1801, 0, 0.6705], ["O", "4j", 0.3179, 0, 0.0768], ["O", "4k", 0.1812, 0.5, 0.5846], ["O", "4k", 0.3186, 0.5, 0.1695]], "relaxed_in": "r²SCAN", "starting_structure": "a guess, made by putting other elements into another crystal's structure, and relaxing or resizing it with learned potentials"}, "values": {"filled_shells": {"Eu 5d": {"electrons_per_atom": 1.1, "centre_eV": -2.93, "lower_mark_eV": -4.4, "upper_mark_eV": -1.4}, "Eu 4f": {"electrons_per_atom": 6.2, "centre_eV": -1.0, "lower_mark_eV": -2.3, "upper_mark_eV": -0.1}, "Bi 6s": {"electrons_per_atom": 1.8, "centre_eV": -7.54, "lower_mark_eV": -9.4, "upper_mark_eV": -0.6}, "Bi 6p": {"electrons_per_atom": 1.1, "centre_eV": -4.07, "lower_mark_eV": -4.8, "upper_mark_eV": -2.1}, "V 3d": {"electrons_per_atom": 2.9, "centre_eV": -3.28, "lower_mark_eV": -4.6, "upper_mark_eV": -1.8}, "O 2p": {"electrons_per_atom": 4.8, "centre_eV": -2.33, "lower_mark_eV": -4.3, "upper_mark_eV": -0.8}}, "shares_within_0.3_eV_of_the_valence_band_top_percent": {"Eu 4f": 50, "O 2p": 37, "Bi 6s": 7, "V 3d": 3, "the rest": 2}, "shares_within_0.3_eV_of_the_conduction_band_bottom_percent": {"Eu 4f": 87, "O 2p": 10, "V 3d": 1, "the rest": 2}, "shares_of_the_highest_filled_state_percent": {"Eu 4f": 66, "O 2p": 27, "Bi 6s": 2, "V 3d": 2, "Eu 5d": 1, "the rest": 2}, "shares_of_the_lowest_empty_state_percent": {"Eu 4f": 91, "O 2p": 5, "V 3d": 2, "the rest": 1}, "other_spins_edge_below_the_valence_band_top_eV": 0.06, "other_spins_edge_above_the_conduction_band_bottom_eV": 2.79, "top_and_bottom_have_opposite_spins": false}, "ground_state": {"method": "r²SCAN", "program": "our DFT code", "energy_above_hull_meV_per_atom": 5, "magnetic_order": "ferromagnetic", "kind_of_order_is_decided_in_this_method": false}, "notes_on_the_results": {"notes": ["The remaining notes are on the crystal's structure and ground state.", "Its Eu has a moment of about 6 μB, which marks it as trivalent, or nearly so. The real trivalent ion has no moment in its ground state, since its orbital moment, which is left out here, cancels its spin. r²SCAN also puts its one empty majority-spin 4f level at or just above the Fermi level, which closes any real gap or makes it far too narrow.", "The magnetic order is undecided, since the lowest states are too close to rank with confidence.", "A distortion to a lower symmetry shifts atoms by up to 0.04 Å, which is averaged out in the structure that is given."]}, "run_times": {"this_property": ["Our DFT code, r²SCAN single point with density of states (24 atoms, 80 k-points, 576-point k-mesh for the density of states, spin-polarised): 4.9 min on 16 vCPUs (Intel Xeon)."]}}